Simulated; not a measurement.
{"formula": "Ce2PdIn8", "space_group": "P4/mmm", "property": "electric field gradients and quadrupole couplings", "method": {"name": "r²SCAN", "program": "our DFT code", "known_error": "In our tests on 74 crystals, none a known magnet or with a U, 83 quadrupole couplings lay typically 10% from the measured ones, but small ones can be far off, and in four salts with nearly degenerate d orbitals Fe's Mössbauer splittings were mostly 1.6 to 3 times too large."}, "notes": ["The gradients are for atoms at rest. Vzz is the tensor's principal value of largest size. A coupling is the size of eQVzz/h, for the isotope's tabulated quadrupole moment Q (Stone, IAEA, INDC(NDS)-0833, 2021). A site's number counts its element's sites in the structure's order.", "Spin–orbit coupling is left out, which can move the gradients at and beside Ce and In. In our tests it moved some heavy elements' by next to nothing, and Bi's in Bi₂Se₃ by over half.", "The gradient at Pd is what is left of large parts that cancel. In our repeats of gradients over 0.3 × 10²¹ V/m² that passed our other checks, our DFT code's and VASP's sizes differed by over a quarter at 3 of 36 sites of Pd and 12 of 55 of Pt.", "The gradients are those of the magnetic state, whose order, uneven filling of the orbitals or slight distortion can give a site a gradient or an asymmetry that the structure's symmetry forbids. Where it makes a site's atoms differ, the largest is given. An NQR line leaves out the hyperfine field of that order, which would split it.", "The remaining notes are on the crystal's structure and ground state.", "r²SCAN leaves the 4f electron of trivalent Ce at the Fermi level, which can make an insulator a metal. A partly filled 4f shell has several states in r²SCAN, and a calculation can end in one that is up to 0.1 eV per atom above the lowest.", "r²SCAN can give a metal moments that are too large, or that the real one lacks, and can choose the wrong order."], "caution": "Some of these results are doubtful; see the notes after them.", "values": {"sites": {"Ce": {"Vzz_1e21_V_per_m2": null}, "Pd": {"Vzz_1e21_V_per_m2": -1.91, "asymmetry": 0.0, "isotope": "105Pd", "quadrupole_coupling_size_MHz": 30.6, "highest_NQR_line_MHz": 9.17}, "In1": {"Vzz_1e21_V_per_m2": 13.6, "asymmetry": 0.2, "Vzz_axis": "at right angles to c", "isotope": "115In", "quadrupole_coupling_size_MHz": 254, "highest_NQR_line_MHz": 42.2}, "In2": {"Vzz_1e21_V_per_m2": 10.3, "asymmetry": 0.0, "Vzz_axis": "along c", "isotope": "115In", "quadrupole_coupling_size_MHz": 193, "highest_NQR_line_MHz": 32.1}, "In3": {"Vzz_1e21_V_per_m2": 16.6, "asymmetry": 0.22, "Vzz_axis": "at right angles to c", "isotope": "115In", "quadrupole_coupling_size_MHz": 310, "highest_NQR_line_MHz": 51.4}}}, "structure": {"cell": {"a": 4.729, "c": 12.185}, "sites": [["Ce", "2g", 0, 0, 0.3092], ["Pd", "1a", 0, 0, 0], ["In", "2e", 0, 0.5, 0.5], ["In", "2h", 0.5, 0.5, 0.3065], ["In", "4i", 0, 0.5, 0.1231]], "relaxed_in": "r²SCAN", "starting_structure": "a calculated one from the Materials Project"}, "ground_state": {"method": "r²SCAN", "program": "our DFT code", "energy_above_hull_meV_per_atom": 0, "magnetic_order": "antiferromagnetic"}, "notes_on_the_results": {"notes": ["In 10²¹ V/m², Vzz comes out as −0.13 (asymmetry 0.00) at Ce. That isn't given as a value, since the f shell may be partly filled, and this calculation can't be relied on for which of its orbitals are filled.", "At In1, a coarser mesh of k-points changes the gradient by 7%.", "By Löwdin's projections, In1's p orbital along the axis of Vzz holds 0.52 electrons, and the two across it 0.69 each on average; In2's p orbital along the axis of Vzz holds 0.57 electrons, and the two across it 0.69 each on average; In3's p orbital along the axis of Vzz holds 0.51 electrons, and the two across it 0.72 each on average. These counts move charge from anions to cations, so they compare only between sites with like neighbours, and to about 0.03 electron. In our tests such counts followed large changes of a gradient, but not always those of about 10%.", "At Pd, a coarser mesh of k-points may change the gradient by up to a quarter, or by 0.04 × 10²¹ V/m² where it is small."]}, "run_times": {"this_property": ["Our DFT code, r²SCAN single point with electric field gradients, 2 runs (22 atoms, spin-polarised): 82 s (392 k-points) and 85 s (243 k-points) on 16 vCPUs (AMD EPYC).", "Our DFT code, r²SCAN single point (22 atoms, 243 k-points, spin-polarised): 77 s on 16 vCPUs (AMD EPYC).", "Together these used 65 vCPU-minutes."]}}